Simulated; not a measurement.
{"formula": "C15H15N3O5", "space_group": "P-1", "property": "electric field gradients and quadrupole couplings", "method": {"name": "r²SCAN+rVV10", "program": "dft", "known_error": "In our tests on 74 crystals, 83 quadrupole couplings of various elements lay typically 10% from the measured ones, and within 25% four times in five, though small ones can be far off."}, "notes": ["The gradients are for atoms at rest. Vzz is the tensor's principal value of largest size. A coupling is the size of eQVzz/h, for the isotope's tabulated quadrupole moment Q (Stone, IAEA, INDC(NDS)-0833, 2021). A site's number counts its element's sites in the structure's order.", "Our tests had no ²H, and no ¹⁴N in a molecule. Where water or a CH₃, NH₃ or NH₄ group turns, a measured coupling is an average, and can be far smaller.", "The remaining notes are on the crystal's structure and ground state.", "In a crystal of molecules, the gap in r²SCAN+rVV10 was typically 35 to 45% narrower than by G₀W₀ in our tests."], "caution": "Some of these results are doubtful; see the notes after them.", "values": {"sites": {"C1": {"Vzz_1e21_V_per_m2": 4.08, "asymmetry": 0.08}, "C2": {"Vzz_1e21_V_per_m2": -2.38, "asymmetry": 0.42}, "C3": {"Vzz_1e21_V_per_m2": 3.04, "asymmetry": 0.83}, "C4": {"Vzz_1e21_V_per_m2": 2.26, "asymmetry": 0.58}, "C5": {"Vzz_1e21_V_per_m2": 3.1, "asymmetry": 0.65}, "C6": {"Vzz_1e21_V_per_m2": 0.81, "asymmetry": 0.72}, "C7": {"Vzz_1e21_V_per_m2": 3.07, "asymmetry": 0.05}, "C8": {"Vzz_1e21_V_per_m2": 4.01, "asymmetry": 0.74}, "C9": {"Vzz_1e21_V_per_m2": 2.74, "asymmetry": 0.03}, "C10": {"Vzz_1e21_V_per_m2": 0.68, "asymmetry": 0.39}, "C11": {"Vzz_1e21_V_per_m2": 2.58, "asymmetry": 0.52}, "C12": {"Vzz_1e21_V_per_m2": 3.51, "asymmetry": 0.72}, "C13": {"Vzz_1e21_V_per_m2": 3.99, "asymmetry": 0.03}, "C14": {"Vzz_1e21_V_per_m2": 3.29, "asymmetry": 0.64}, "C15": {"Vzz_1e21_V_per_m2": 4.11, "asymmetry": 0.76}, "H1": {"Vzz_1e21_V_per_m2": 2.74, "asymmetry": 0.03, "isotope": "2H", "quadrupole_coupling_size_MHz": 0.189, "highest_NQR_line_MHz": 0.144}, "H2": {"Vzz_1e21_V_per_m2": 2.8, "asymmetry": 0.05, "isotope": "2H", "quadrupole_coupling_size_MHz": 0.193, "highest_NQR_line_MHz": 0.147}, "H3": {"Vzz_1e21_V_per_m2": 2.83, "asymmetry": 0.07, "isotope": "2H", "quadrupole_coupling_size_MHz": 0.196, "highest_NQR_line_MHz": 0.15}, "H4": {"Vzz_1e21_V_per_m2": 2.88, "asymmetry": 0.02, "isotope": "2H", "quadrupole_coupling_size_MHz": 0.199, "highest_NQR_line_MHz": 0.151}, "H5": {"Vzz_1e21_V_per_m2": 2.69, "asymmetry": 0.09, "isotope": "2H", "quadrupole_coupling_size_MHz": 0.186, "highest_NQR_line_MHz": 0.143}, "H6": {"Vzz_1e21_V_per_m2": 2.95, "asymmetry": 0.23, "isotope": "2H", "quadrupole_coupling_size_MHz": 0.204, "highest_NQR_line_MHz": 0.164}, "H7": {"Vzz_1e21_V_per_m2": 2.8, "asymmetry": 0.07, "isotope": "2H", "quadrupole_coupling_size_MHz": 0.194, "highest_NQR_line_MHz": 0.149}, "H8": {"Vzz_1e21_V_per_m2": 2.75, "asymmetry": 0.04, "isotope": "2H", "quadrupole_coupling_size_MHz": 0.19, "highest_NQR_line_MHz": 0.145}, "H9": {"Vzz_1e21_V_per_m2": 2.76, "asymmetry": 0.04, "isotope": "2H", "quadrupole_coupling_size_MHz": 0.19, "highest_NQR_line_MHz": 0.145}, "H10": {"Vzz_1e21_V_per_m2": 2.65, "asymmetry": 0.1, "isotope": "2H", "quadrupole_coupling_size_MHz": 0.183, "highest_NQR_line_MHz": 0.142}, "H11": {"Vzz_1e21_V_per_m2": 2.93, "asymmetry": 0.04, "isotope": "2H", "quadrupole_coupling_size_MHz": 0.203, "highest_NQR_line_MHz": 0.154}, "H12": {"Vzz_1e21_V_per_m2": 1.75, "asymmetry": 0.19, "isotope": "2H", "quadrupole_coupling_size_MHz": 0.121, "highest_NQR_line_MHz": 0.096}, "H13": {"Vzz_1e21_V_per_m2": 1.67, "asymmetry": 0.23, "isotope": "2H", "quadrupole_coupling_size_MHz": 0.116, "highest_NQR_line_MHz": 0.093}, "H14": {"Vzz_1e21_V_per_m2": 2.75, "asymmetry": 0.05, "isotope": "2H", "quadrupole_coupling_size_MHz": 0.19, "highest_NQR_line_MHz": 0.145}, "H15": {"Vzz_1e21_V_per_m2": 2.84, "asymmetry": 0.03, "isotope": "2H", "quadrupole_coupling_size_MHz": 0.196, "highest_NQR_line_MHz": 0.149}, "O1": {"Vzz_1e21_V_per_m2": 12.0, "asymmetry": 0.1, "isotope": "17O", "quadrupole_coupling_size_MHz": 7.45, "highest_NQR_line_MHz": 2.23}, "O2": {"Vzz_1e21_V_per_m2": -14.7, "asymmetry": 0.11, "isotope": "17O", "quadrupole_coupling_size_MHz": 9.09, "highest_NQR_line_MHz": 2.72}, "O3": {"Vzz_1e21_V_per_m2": -15.8, "asymmetry": 0.12, "isotope": "17O", "quadrupole_coupling_size_MHz": 9.77, "highest_NQR_line_MHz": 2.92}, "O4": {"Vzz_1e21_V_per_m2": 11.8, "asymmetry": 0.15, "isotope": "17O", "quadrupole_coupling_size_MHz": 7.28, "highest_NQR_line_MHz": 2.18}, "O5": {"Vzz_1e21_V_per_m2": -14.2, "asymmetry": 0.19, "isotope": "17O", "quadrupole_coupling_size_MHz": 8.79, "highest_NQR_line_MHz": 2.62}, "N1": {"Vzz_1e21_V_per_m2": -6.59, "asymmetry": 0.45, "Vzz_axis": "at 89° to the line to its nearest atom, an H", "isotope": "14N", "quadrupole_coupling_size_MHz": 3.26, "highest_NQR_line_MHz": 2.81}, "N2": {"Vzz_1e21_V_per_m2": -7.22, "asymmetry": 0.1, "Vzz_axis": "at 57° to its shortest bond (to C)", "isotope": "14N", "quadrupole_coupling_size_MHz": 3.57, "highest_NQR_line_MHz": 2.77}, "N3": {"Vzz_1e21_V_per_m2": -8.25, "asymmetry": 0.23, "Vzz_axis": "at 59° to its shortest bond (to C)", "isotope": "14N", "quadrupole_coupling_size_MHz": 4.08, "highest_NQR_line_MHz": 3.29}}}, "structure": {"cell": {"a": 4.778, "b": 10.867, "c": 14.112, "alpha": 69.29, "beta": 88.58, "gamma": 85.93}, "sites": [["C", "2i", 0.0187, 0.2727, 0.1898], ["C", "2i", 0.0316, 0.8308, 0.4501], ["C", "2i", 0.0508, 0.3804, 0.4432], ["C", "2i", 0.0631, 0.8563, 0.7783], ["C", "2i", 0.0761, 0.0467, 0.3145], ["C", "2i", 0.101, 0.8019, 0.1452], ["C", "2i", 0.1103, 0.6316, 0.8932], ["C", "2i", 0.1343, 0.2342, 0.9065], ["C", "2i", 0.1549, 0.6192, 0.6242], ["C", "2i", 0.1891, 0.6946, 0.2439], ["C", "2i", 0.2424, 0.8393, 0.5141], ["C", "2i", 0.2704, 0.8839, 0.8342], ["C", "2i", 0.3021, 0.732, 0.6014], ["C", "2i", 0.3117, 0.669, 0.9449], ["C", "2i", 0.4153, 0.7341, 0.2969], ["H", "2i", 0.0116, 0.6681, 0.296], ["H", "2i", 0.036, 0.8943, 0.1563], ["H", "2i", 0.0607, 0.5295, 0.9158], ["H", "2i", 0.1794, 0.2963, 0.2322], ["H", "2i", 0.1767, 0.4643, 0.4302], ["H", "2i", 0.2248, 0.0873, 0.6723], ["H", "2i", 0.1965, 0.534, 0.6924], ["H", "2i", 0.2662, 0.6041, 0.2318], ["H", "2i", 0.2764, 0.8264, 0.0922], ["H", "2i", 0.3469, 0.9811, 0.8149], ["H", "2i", 0.3544, 0.9274, 0.4952], ["H", "2i", 0.3721, 0.1685, 0.0249], ["H", "2i", 0.3547, 0.3172, 0.5851], ["H", "2i", 0.4172, 0.6002, 1.0122], ["H", "2i", 0.464, 0.7392, 0.6512], ["O", "2i", 0.2154, 0.1383, 0.9906], ["O", "2i", 0.238, 0.3413, 0.8745], ["O", "2i", 0.2905, 0.0739, 0.3467], ["O", "2i", 0.4935, 0.6443, 0.3842], ["O", "2i", 0.4824, 0.1586, 0.7371], ["N", "2i", 0.0519, 0.0684, 0.6396], ["N", "2i", 0.1113, 0.2778, 0.5281], ["N", "2i", 0.3885, 0.7926, 0.916]], "relaxed_in": "r²SCAN+rVV10", "starting_structure": "a measured one from the Crystallography Open Database"}, "ground_state": {"method": "r²SCAN+rVV10", "program": "dft", "energy_above_hull_meV_per_atom": 183, "magnetic_order": "none"}, "notes_on_the_results": {"notes": ["By Löwdin's projections, N1's p orbital along the axis of Vzz holds 1.57 electrons, and the two across it 1.24 each on average; N2's p orbital along the axis of Vzz holds 1.53 electrons, and the two across it 1.20 each on average; N3's p orbital along the axis of Vzz holds 1.54 electrons, and the two across it 1.17 each on average. These counts move charge from anions to cations, so they compare only between sites with like neighbours, and to about 0.03 electron. In our tests such counts followed large changes of a gradient, but not always those of about 10%.", "Where the asymmetry is near 1, Vzz's sign and axis say little."]}, "run_times": {"this_property": ["r²SCAN+rVV10 single point with electric field gradients (76 atoms, 72 k-points): 53 s on 16 vCPUs (Intel Xeon).", "r²SCAN+rVV10 single point (76 atoms, 72 k-points): 68 s on 16 vCPUs (Intel Xeon).", "Together these used 32 vCPU-minutes."]}}